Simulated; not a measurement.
{"series": "Ions by the loss of NH2 from RhClₙ(NH2), in the gas", "what_changes": "the number of Cl ligands, n", "about": "These values are gathered from the members' own records, and the series may have further members that aren't given here. A pair of members is compared in the methods that have both. The methods disagree on it if two put it in opposite orders, each by more than any stated margin, and it's otherwise too close to tell if one is within that margin. Signs are counted likewise. A percentage is null where the mean size is within the margin. Agreement between methods doesn't show that they're right.", "quantities": [{"quantity": "the threshold at 0 K of dissociative attachment, with the electron on what is lost, in eV", "methods_and_checks": ["A threshold is the least energy that an electron has to bring for the parts at rest, with no barrier or resonance calculated, and a negative one means that the step gives out energy. Single points in PySCF, in a triple-zeta basis with diffuse functions (quadruple zeta for CCSD(T)), on ωB97X-D3(BJ) structures, with a shared spin–orbit shift and, unless the value is vertical, zero-point energy. A member may never have been made. Each ion has the lowest form that any start reached. Other isomers weren't searched for, and may lie lower. Thresholds of attachment aren't checked against measurements."], "members": [{"member": "e⁻ + Rh(NH2) → Rh + NH2⁻", "note": "The doublet of Rh lies too close to its quartet to be sure of its spin. One determinant may give only part of the spin–orbit lowering of the free Rh, so thresholds that produce it may be too high.", "ωB97M-V": 2.07, "PBE0-D3(BJ)": 1.96, "r²SCAN-D4": 2.04, "B2GP-PLYP-D3(BJ)": 1.84, "CCSD(T)": 1.82}, {"member": "e⁻ + RhCl(NH2) → RhCl + NH2⁻", "note": "The methods disagree on the spin of RhCl(NH2): the quartet is lower in PBE0-D3(BJ) and r²SCAN-D4, by up to 0.05 eV. The relaxed RhCl(NH2) is taken as the doublet in every method.", "ωB97M-V": 1.7, "PBE0-D3(BJ)": 1.89, "r²SCAN-D4": 2.06, "B2GP-PLYP-D3(BJ)": 1.8, "CCSD(T)": 1.84}, {"member": "e⁻ + RhCl2(NH2) → RhCl2 + NH2⁻", "note": "The methods disagree on the spin of RhCl2(NH2): the triplet is lower in ωB97M-V, by up to 0.02 eV. The relaxed RhCl2(NH2) is taken as the singlet in every method.", "ωB97M-V": 1.29, "PBE0-D3(BJ)": 1.55, "r²SCAN-D4": 1.78, "B2GP-PLYP-D3(BJ)": 1.83, "CCSD(T)": 1.6}], "agreement": {"margin": 0.05, "all methods": {"on_each_member's_sign": {"agree": 3, "disagree": 0}, "on_each_pair's_order": {"agree": 0, "disagree": 0, "too_close_to_tell": 3}}, "PBE0-D3(BJ) against ωB97M-V": {"on_each_member's_sign": {"agree": 3, "disagree": 0}, "on_each_pair's_order": {"agree": 3, "disagree": 0}, "mean_difference": 0.113, "mean_absolute_difference_as_percent_of_the_mean_size": 11.1, "mean_absolute_difference_in_changes_between_members_as_percent_of_their_mean_size": 47.4}, "r²SCAN-D4 against ωB97M-V": {"on_each_member's_sign": {"agree": 3, "disagree": 0}, "on_each_pair's_order": {"agree": 2, "disagree": 0, "too_close_to_tell": 1}, "mean_difference": 0.273, "mean_absolute_difference_as_percent_of_the_mean_size": 17.4, "mean_absolute_difference_in_changes_between_members_as_percent_of_their_mean_size": 66.7}, "B2GP-PLYP-D3(BJ) against ωB97M-V": {"on_each_member's_sign": {"agree": 3, "disagree": 0}, "on_each_pair's_order": {"agree": 0, "disagree": 0, "too_close_to_tell": 3}, "mean_difference": 0.137, "mean_absolute_difference_as_percent_of_the_mean_size": 17.2, "mean_absolute_difference_in_changes_between_members_as_percent_of_their_mean_size": 98.7}, "CCSD(T) against ωB97M-V": {"on_each_member's_sign": {"agree": 3, "disagree": 0}, "on_each_pair's_order": {"agree": 2, "disagree": 0, "too_close_to_tell": 1}, "mean_difference": 0.0667, "mean_absolute_difference_as_percent_of_the_mean_size": 13.8, "mean_absolute_difference_in_changes_between_members_as_percent_of_their_mean_size": 71.8}}}, {"quantity": "the threshold at 0 K of dissociative ionisation, in eV", "methods_and_checks": ["A threshold is the least energy that an electron has to bring for the parts at rest, with no barrier or resonance calculated, and a negative one means that the step gives out energy. Single points in PySCF, in a triple-zeta basis with diffuse functions (quadruple zeta for CCSD(T)), on ωB97X-D3(BJ) structures, with a shared spin–orbit shift and, unless the value is vertical, zero-point energy. A member may never have been made. Each ion has the lowest form that any start reached. Other isomers weren't searched for, and may lie lower. The check that follows covers only the members that are marked as within it. On 16 measured thresholds of dissociative ionisation (of halomethanes, three hydrides and three carbonyls), ωB97M-V is off by a mean of 0.25 eV (2.1%), which passes the limit of 3% that was set beforehand, as do its trends."], "members": [{"member": "e⁻ + Rh(NH2) → Rh⁺ + NH2 + 2 e⁻", "note": "One determinant may give only part of the spin–orbit lowering of the free Rh⁺, so thresholds that produce it may be too high.", "ωB97M-V": 9.84, "PBE0-D3(BJ)": 10.03, "r²SCAN-D4": 10.28, "B2GP-PLYP-D3(BJ)": 9.89, "CCSD(T)": 9.98}, {"member": "e⁻ + RhCl(NH2) → RhCl⁺ + NH2 + 2 e⁻", "note": "The methods disagree on the spin of RhCl(NH2): the quartet is lower in PBE0-D3(BJ) and r²SCAN-D4, by up to 0.05 eV. The relaxed RhCl(NH2) is taken as the doublet in every method.", "ωB97M-V": 11.39, "PBE0-D3(BJ)": 11.34, "r²SCAN-D4": 11.37, "B2GP-PLYP-D3(BJ)": 11.49, "CCSD(T)": 11.51}, {"member": "e⁻ + RhCl2(NH2) → RhCl2⁺ + NH2 + 2 e⁻", "note": "The methods disagree on the spin of RhCl2(NH2): the triplet is lower in ωB97M-V, by up to 0.02 eV. The relaxed RhCl2(NH2) is taken as the singlet in every method. The methods disagree on the spin of RhCl2⁺: the triplet is lower in ωB97M-V, by up to 0.05 eV. The relaxed RhCl2⁺ is taken as the quintet in every method.", "ωB97M-V": 12.3, "PBE0-D3(BJ)": 12.08, "r²SCAN-D4": 11.99, "B2GP-PLYP-D3(BJ)": 12.38, "CCSD(T)": 12.44}], "agreement": {"margin": 0.05, "all methods": {"on_each_member's_sign": {"agree": 3, "disagree": 0}, "on_each_pair's_order": {"agree": 3, "disagree": 0}}, "PBE0-D3(BJ) against ωB97M-V": {"on_each_member's_sign": {"agree": 3, "disagree": 0}, "on_each_pair's_order": {"agree": 3, "disagree": 0}, "mean_difference": -0.0267, "mean_absolute_difference_as_percent_of_the_mean_size": 1.4, "mean_absolute_difference_in_changes_between_members_as_percent_of_their_mean_size": 16.7}, "r²SCAN-D4 against ωB97M-V": {"on_each_member's_sign": {"agree": 3, "disagree": 0}, "on_each_pair's_order": {"agree": 3, "disagree": 0}, "mean_difference": 0.0367, "mean_absolute_difference_as_percent_of_the_mean_size": 2.3, "mean_absolute_difference_in_changes_between_members_as_percent_of_their_mean_size": 30.5}, "B2GP-PLYP-D3(BJ) against ωB97M-V": {"on_each_member's_sign": {"agree": 3, "disagree": 0}, "on_each_pair's_order": {"agree": 3, "disagree": 0}, "mean_difference": 0.0767, "mean_absolute_difference_as_percent_of_the_mean_size": 0.7, "mean_absolute_difference_in_changes_between_members_as_percent_of_their_mean_size": 2.0}, "CCSD(T) against ωB97M-V": {"on_each_member's_sign": {"agree": 3, "disagree": 0}, "on_each_pair's_order": {"agree": 3, "disagree": 0}, "mean_difference": 0.133, "mean_absolute_difference_as_percent_of_the_mean_size": 1.2, "mean_absolute_difference_in_changes_between_members_as_percent_of_their_mean_size": 0.8}}}, {"quantity": "the threshold at 0 K of dissociative attachment, with the electron on what remains, in eV", "methods_and_checks": ["A threshold is the least energy that an electron has to bring for the parts at rest, with no barrier or resonance calculated, and a negative one means that the step gives out energy. Single points in PySCF, in a triple-zeta basis with diffuse functions (quadruple zeta for CCSD(T)), on ωB97X-D3(BJ) structures, with a shared spin–orbit shift and, unless the value is vertical, zero-point energy. A member may never have been made. Each ion has the lowest form that any start reached. Other isomers weren't searched for, and may lie lower. Thresholds of attachment aren't checked against measurements."], "members": [{"member": "e⁻ + Rh(NH2) → Rh⁻ + NH2", "note": "One determinant may give only part of the spin–orbit lowering of the free Rh⁻, so thresholds that produce it may be too high.", "ωB97M-V": 1.73, "PBE0-D3(BJ)": 1.59, "r²SCAN-D4": 1.56, "B2GP-PLYP-D3(BJ)": 1.52, "CCSD(T)": 1.41}, {"member": "e⁻ + RhCl(NH2) → RhCl⁻ + NH2", "note": "The methods disagree on the spin of RhCl(NH2): the quartet is lower in PBE0-D3(BJ) and r²SCAN-D4, by up to 0.05 eV. The relaxed RhCl(NH2) is taken as the doublet in every method. In ωB97M-V, RhCl⁻ is a mixture of spins (⟨S²⟩ is 1.00, against 0.75 for a pure doublet), and no energy is corrected for that.", "ωB97M-V": 0.86, "PBE0-D3(BJ)": 0.93, "r²SCAN-D4": 0.95, "B2GP-PLYP-D3(BJ)": 1.04, "CCSD(T)": 0.98}, {"member": "e⁻ + RhCl2(NH2) → RhCl2⁻ + NH2", "note": "The methods disagree on the spin of RhCl2(NH2): the triplet is lower in ωB97M-V, by up to 0.02 eV. The relaxed RhCl2(NH2) is taken as the singlet in every method. ωB97M-V is 0.36 eV from CCSD(T) for this value, so the main value is unsure. Its own record has more doubts.", "ωB97M-V": -1.42, "PBE0-D3(BJ)": -1.09, "r²SCAN-D4": -0.87, "B2GP-PLYP-D3(BJ)": -0.99, "CCSD(T)": -1.06}], "agreement": {"margin": 0.05, "all methods": {"on_each_member's_sign": {"agree": 3, "disagree": 0}, "on_each_pair's_order": {"agree": 3, "disagree": 0}}, "PBE0-D3(BJ) against ωB97M-V": {"on_each_member's_sign": {"agree": 3, "disagree": 0}, "on_each_pair's_order": {"agree": 3, "disagree": 0}, "mean_difference": 0.0867, "mean_absolute_difference_as_percent_of_the_mean_size": 13.5, "mean_absolute_difference_in_changes_between_members_as_percent_of_their_mean_size": 14.9}, "r²SCAN-D4 against ωB97M-V": {"on_each_member's_sign": {"agree": 3, "disagree": 0}, "on_each_pair's_order": {"agree": 3, "disagree": 0}, "mean_difference": 0.157, "mean_absolute_difference_as_percent_of_the_mean_size": 20.2, "mean_absolute_difference_in_changes_between_members_as_percent_of_their_mean_size": 22.9}, "B2GP-PLYP-D3(BJ) against ωB97M-V": {"on_each_member's_sign": {"agree": 3, "disagree": 0}, "on_each_pair's_order": {"agree": 3, "disagree": 0}, "mean_difference": 0.133, "mean_absolute_difference_as_percent_of_the_mean_size": 20.4, "mean_absolute_difference_in_changes_between_members_as_percent_of_their_mean_size": 20.3}, "CCSD(T) against ωB97M-V": {"on_each_member's_sign": {"agree": 3, "disagree": 0}, "on_each_pair's_order": {"agree": 3, "disagree": 0}, "mean_difference": 0.0533, "mean_absolute_difference_as_percent_of_the_mean_size": 20.0, "mean_absolute_difference_in_changes_between_members_as_percent_of_their_mean_size": 21.6}}}]}